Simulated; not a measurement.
{"formula": "C14H14Cl2CoN4", "space_group": "P2_1", "property": "orbital make-up of the electronic states", "method": {"name": "r²SCAN+rVV10, with Löwdin's projections of the states", "program": "our DFT code", "known_error": "In our tests on 61 crystals, our DFT code and VASP agreed within 0.05 eV on a centre and 1 point on a share nine times in ten, but another choice of orbitals often changes a share by 10 to 60% of itself, and typically moves a centre by 0.1 eV, or by 0.3 for an early metal's d and 0.7 for a metal's p."}, "notes": ["Our DFT code projects the states on free atoms' orbitals, made orthogonal by Löwdin's method, and our own script averages over energy, so counts and shares are approximate.", "A shell's centre is the mean energy of the middle 80% of its filled states, over all its element's atoms, and its marks are the means around their 10% and 90% points. Its count includes its share of the bonds, so a formally empty shell has one too.", "Energies are from the valence-band top, and states are counted down to −12 eV. A shell may have gaps between its marks, so its centre is a mean and needn't be a level. Weight in a distant band can pull a mark far out, and the centre too.", "The shares of the highest filled and the lowest empty state are means over any states that are degenerate with them. Those within 0.3 eV can differ, since a flatter band nearby can outweigh that state.", "The rest of the states lies in shells that aren't named, such as most elements' outer s, or in no orbital, as between the atoms. Most metals' empty p shells aren't projected on, so their neighbours' counts and shares take in part of that weight.", "The remaining notes are on the crystal's structure and ground state.", "Without a U, the gap in r²SCAN+rVV10 of a compound with moments on an open d shell can be several times too narrow.", "r²SCAN+rVV10 can choose the wrong magnetic order, or give one to a crystal that really has none."], "caution": "Some of these results are doubtful; see the notes after them.", "structure": {"cell": {"a": 7.492, "b": 10.869, "c": 8.911, "beta": 96.43}, "sites": [["Co", "2a", 0.1891, -0.001, 0.2993], ["C", "2a", 0.0558, 0.281, 0.7535], ["C", "2a", 0.1438, 0.4798, 0.231], ["C", "2a", 0.1454, 0.5552, 0.964], ["C", "2a", 0.1958, 0.4912, 0.3849], ["C", "2a", 0.1999, 0.2376, 0.8518], ["C", "2a", 0.2094, 0.5614, 0.1297], ["C", "2a", 0.2484, 0.3352, 0.9471], ["C", "2a", 0.2566, 0.9608, 0.6284], ["C", "2a", 0.3112, 0.5847, 0.4392], ["C", "2a", 0.3265, 0.6548, 0.1847], ["C", "2a", 0.3559, 0.8958, 0.7439], ["C", "2a", 0.3764, 0.6676, 0.3392], ["C", "2a", 0.4626, 0.8172, 0.6705], ["C", "2a", 0.4983, 0.7708, 0.3997], ["N", "2a", 0.0172, 0.3974, 0.7875], ["N", "2a", 0.1368, 0.4293, 0.9069], ["N", "2a", 0.2975, 0.924, 0.493], ["N", "2a", 0.4253, 0.8364, 0.5213], ["H", "2a", 0.0223, 0.7353, 0.3394], ["H", "2a", 0.0093, 0.5928, 0.9423], ["H", "2a", 0.053, 0.4063, 0.1907], ["H", "2a", 0.145, 0.4264, 0.4624], ["H", "2a", 0.1584, 0.0326, 0.6335], ["H", "2a", 0.2319, 0.6093, 0.8981], ["H", "2a", 0.2613, 0.1479, 0.8562], ["H", "2a", 0.3489, 0.5937, 0.5599], ["H", "2a", 0.3522, 0.9069, 0.8638], ["H", "2a", 0.3526, 0.3447, 0.0397], ["H", "2a", 0.3764, 0.7199, 0.1067], ["H", "2a", 0.3706, 0.2359, 0.5523], ["H", "2a", 0.4373, 0.2501, 0.2882], ["H", "2a", 0.4809, 0.3371, 0.6885], ["Cl", "2a", 0.0796, 0.1785, 0.3686], ["Cl", "2a", 0.3936, 0.024, 0.137]], "relaxed_in": "r²SCAN+rVV10", "starting_structure": "a measured one from the Crystallography Open Database"}, "values": {"filled_shells": {"Co 3d": {"electrons_per_atom": 7.3, "centre_eV": -1.98, "lower_mark_eV": -4.5, "upper_mark_eV": 0.0}, "C 2p": {"electrons_per_atom": 2.8, "centre_eV": -5.3, "lower_mark_eV": -9.8, "upper_mark_eV": -1.4}, "N 2p": {"electrons_per_atom": 3.2, "centre_eV": -5.74, "lower_mark_eV": -10.6, "upper_mark_eV": -1.5}, "H 1s": {"electrons_per_atom": 0.7, "centre_eV": -6.46, "lower_mark_eV": -10.0, "upper_mark_eV": -3.8}, "Cl 3p": {"electrons_per_atom": 5.6, "centre_eV": -2.23, "lower_mark_eV": -3.7, "upper_mark_eV": -1.0}}, "shares_within_0.3_eV_of_the_valence_band_top_percent": {"Co 3d": 76, "Cl 3p": 15, "C 2p": 5, "N 2p": 2, "the rest": 1}, "shares_within_0.3_eV_of_the_conduction_band_bottom_percent": {"Co 3d": 75, "Cl 3p": 11, "C 2p": 7, "N 2p": 2, "the rest": 4}, "shares_of_the_highest_filled_state_percent": {"Co 3d": 75, "Cl 3p": 18, "C 2p": 4, "N 2p": 2, "the rest": 1}, "shares_of_the_lowest_empty_state_percent": {"Co 3d": 75, "Cl 3p": 10, "C 2p": 8, "N 2p": 2, "the rest": 5}, "other_spins_edge_below_the_valence_band_top_eV": 0.81, "other_spins_edge_above_the_conduction_band_bottom_eV": 1.44, "top_and_bottom_have_opposite_spins": false}, "ground_state": {"method": "r²SCAN+rVV10", "program": "our DFT code", "energy_above_hull_meV_per_atom": 234, "magnetic_order": "ferromagnetic", "kind_of_order_is_decided_in_this_method": false}, "notes_on_the_results": {"notes": ["What a shell has below the lowest energy that is counted, as in the 2s bands of N, O and F, is left out, so its count can be short. That limit may run through a band here, so the marks and centres of N 2p and H 1s may depend on it.", "The remaining notes are on the crystal's structure and ground state.", "The magnetic order is undecided, since the lowest states are too close to rank with confidence. The spins lie 7.3 Å or more apart and hardly couple, so they would be paramagnetic at all but the lowest temperatures."]}, "run_times": {"this_property": ["Our DFT code, r²SCAN+rVV10 single point with density of states (70 atoms, 36 k-points, 280-point k-mesh for the density of states, spin-polarised): 10 min on 16 vCPUs (AMD EPYC)."]}}